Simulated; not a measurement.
{"formula": "Pd3P", "space_group": "Pnma", "property": "optical response and colour of a metal", "method": {"name": "r²SCAN", "program": "dft", "known_error": "In our tests on 21 metals, its reflectance near 633 nm missed the measured one by 4 percentage points in the median, but by 19 to 28 in copper, TiN and AuAl₂, and in an earlier test by 38 in VN."}, "notes": ["The spectrum is that of independent particles, without local fields or spin–orbit coupling. The free electrons' damping isn't calculated, but taken as 0.1 eV. The transitions between bands are smeared by 0.1 eV, and their lifetimes, which would smooth peaks and dips, are left out.", "A reflectance is a flat surface's at normal incidence, and the colour is that of its mirror reflection in daylight. They and ε are means over polarisations. The film is free-standing and has that mean ε, and the sunlight is AM1.5G. The sphere is far smaller than the wavelength, and a value for a range is a mean over photon energy.", "The lowest plasmon is taken as the first energy at which ε₁ rises through zero with an ε₂ under 2, or under 5 if that zero is sharp. The strongest peak of energy loss can lie far higher. Over 8 eV ε₁ often grazes zero, so the plasmon can be many eV wide, and another zero could have counted. Its energy hasn't been tested against measurement."], "caution": "The crystal's structure or ground state is in some doubt; see the notes after the results.", "values": {"unscreened_plasma_energy_of_free_electrons_eV": 3.83, "least_unscreened_plasma_energy_over_polarisations_eV": 3.66, "polarisation_of_plasmon_and_onset": "none, as they are those of the mean ε", "lowest_plasmon_eV": 17.94, "interband_onset_eV": null, "reflectance_percent": {"450 nm": 45, "550 nm": 52, "633 nm": 57, "650 nm": 57}, "permittivity_at_633_nm": {"ε1": -3.8, "ε2": 17}, "interband_ε2": {"0.5 eV": 66, "0.75 eV": 42, "1 eV": 31, "1.25 eV": 29, "1.5 eV": 28, "2 eV": 17, "3 eV": 9.8, "5 eV": 6.0}, "plasmonic_quality_−ε1/ε2_at_633_nm": 0.22, "colour_CIELAB": {"L*": 78, "a*": 1, "b*": 8, "C*": 8}, "sunlight_absorbed_by_an_opaque_piece_percent": 42, "daylight_through_a_10_nm_film_percent": 29, "width_of_hyperbolic_range_eV": 0.0, "absorption_of_a_small_sphere_in_water_um2_per_um3": {"400 to 700 nm": 20, "700 to 1350 nm": 5.3}, "mean_interband_ε2_from_800_to_2500_nm": 37}, "structure": {"cell": {"a": 6.034, "b": 7.455, "c": 5.21}, "sites": [["Pd", "4c", 0.0277, 0.25, 0.1299], ["Pd", "8d", 0.1729, 0.0632, 0.6637], ["P", "4c", 0.3812, 0.25, 0.959]], "relaxed_in": "r²SCAN", "starting_structure": "a measured one from the Crystallography Open Database"}, "ground_state": {"method": "r²SCAN", "program": "dft", "energy_above_hull_meV_per_atom": 0, "magnetic_order": "none"}, "notes_on_the_results": {"notes": ["The free electrons' plasma energy is 3.83 eV (3.8 along a, 3.7 along b and 4.0 along c). The mean ε₁ first rises through zero at 2.92 eV, but with an ε₂ of 9.9 that is too damped to count as a plasmon. The lowest zero that is sharp, or has little loss, is the plasmon at 17.94 eV.", "The mean ε₂ of the transitions between bands is already over 1 at 0.3 eV, the lowest energy that is looked at, so no onset is given. A clear window, in which it stays under 1 just above the plasmon, is looked for only where the plasmon lies under 5 eV.", "At 633 nm, by axis, ε is 1.5 + 20i along a, −5.7 + 15i along b and −7.1 + 18i along c. Depending on the polarisation, it reflects 52% along a, 58% along b and 61% along c, a contrast of 9 points.", "The absorption of a small sphere of it in water has no strong, clear peak between 0.5 and 5 eV, but rises to 68 μm² per μm³ by 5 eV. The sphere's plasmon needs ε₁ near −3.5 and a small ε₂.", "From 4.34 eV to 5.20 eV, ε₁ is negative for one polarisation and positive for another, and that is the widest of several such stretches. But to count as hyperbolic it has to be larger in size than ε₂ in both, and no such range is 0.05 eV wide. Within that stretch it comes nearest at 4.88 eV, where ε is −0.90 + 6.1i along a, 0.67 + 6.8i along b and −0.52 + 5.8i along c.", "The remaining notes are on the crystal's structure and ground state.", "Learned potentials relaxed some other structures of this formula and put them higher, and DFT didn't calculate them, so one may still be lower."]}, "run_times": {"this_property": ["r²SCAN single point with independent-particle optics (16 atoms, 240 k-points, 132 empty bands): 53 min on 4 vCPUs (AMD EPYC)."]}}